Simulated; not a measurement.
{"formula": "CoCrPaO6", "space_group": "P-1", "property": "band gap", "method": {"name": "HSE06, without phonons or spin–orbit coupling, but for the values that name the coupling", "program": "dft", "known_error": "In our tests on 44 magnetic insulators of 3d metals, HSE06 missed the measured gap, mostly an edge of absorption, by 0.7 eV on average, and was usually too wide."}, "notes": ["The least direct gap is taken within one spin.", "HSE06's band edges were sought on its k-mesh, at points where the ground state's bands lie at or near their edges, and where its own levels pointed to a narrower gap. So a place that symmetry doesn't fix is usually taken from those bands, and is only rough.", "That is with the moments along c, and is only an estimate, since a magnet's band edges may be other states in the two methods.", "Coordinates of k are in the reciprocal axes of the conventional cell.", "The remaining notes are on the crystal's structure and ground state.", "Few compounds of Pa have been made, so a missing competing phase is likelier than usual.", "r²SCAN+U can choose the wrong magnetic order, or give one to a crystal that really has none.", "With a U, an order of the d orbitals can distort a crystal far more than it really does."], "caution": "The crystal's structure or ground state is in some doubt; see the notes after the results.", "values": {"band_gap_eV": 2.08, "gap_type": "between opposite spins", "valence_top_at": "zone-boundary point k = (−0.5, 0.5, 0.5)", "conduction_bottom_at": "near k = (0.3, 0.11, 0)", "least_direct_gap_eV": 2.15, "least_direct_gap_at": "Γ", "band_gap_with_spin_orbit_eV": 2.06, "sizes_of_the_largest_moments_within_atomic_spheres_μB": {"Co": 2.59, "Cr": 0.88}}, "structure": {"cell": {"a": 5.08, "b": 5.466, "c": 8.931, "alpha": 94.44, "beta": 101.85, "gamma": 112.57}, "sites": [["Co", "1a", 0, 0, 0], ["Co", "1h", 0.5, 0.5, 0.5], ["Cr", "2i", 0.0258, 0.6395, 0.2265], ["Pa", "2i", 0.283, 0.9424, 0.6649], ["O", "2i", 0.0011, 0.6406, 0.8636], ["O", "2i", 0.1518, 0.1525, 0.4189], ["O", "2i", 0.2177, 0.2064, 0.8532], ["O", "2i", 0.246, 0.53, 0.6622], ["O", "2i", 0.3056, 0.9229, 0.1601], ["O", "2i", 0.3257, 0.7447, 0.4046]], "relaxed_in": "r²SCAN+U (U = 2.3 eV on Co and 1 eV on Cr)", "starting_structure": "a calculated one from the Alexandria database"}, "ground_state": {"method": "r²SCAN+U", "program": "dft", "energy_above_hull_meV_per_atom": 169, "band_gap_eV": 1.05, "band_gap_with_spin_orbit_eV": 1.03, "magnetic_order": "ferromagnetic", "kind_of_order_is_decided_in_this_method": false}, "notes_on_the_results": {"notes": ["The valence top is in the minority spin, and the conduction bottom in the other.", "The gap with spin–orbit coupling is HSE06's, less the 0.02 eV that the coupling takes from the gap in r²SCAN+U on this structure.", "The remaining notes are on the crystal's structure and ground state.", "The crystal's relaxation began in space group P-31c with 18 atoms in the primitive cell, and didn't keep that symmetry.", "The magnetic order is undecided, since an order that lay near or below parallel spins in rougher runs has no final run on this structure."]}, "run_times": {"this_property": ["HSE06 single point with band energies (18 atoms, 32 k-points, bands at 5 k-points, spin-polarised): 15 min on 16 vCPUs (Intel Xeon)."]}}